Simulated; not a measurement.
{"formula": "Sc2ZrGa", "space_group": "P4/mmm", "property": "plasma frequency and Fermi velocity", "method": {"name": "r²SCAN", "program": "The DFT code and BoltzTraP2 26.3.1", "known_error": "In our tests on 28 metals, its plasma frequencies missed the measured ones by 13% in the median and were mostly too high, most of all in the magnets Fe and FeSn, at 1.7 and 2.6 times the measured."}, "notes": ["BoltzTraP2 interpolated the bands from 231 irreducible k-points. The sums over the Fermi surface are at 300 K, without spin–orbit coupling. The plasma frequency is Drude's, unscreened. All electrons are taken to have one mean free path λ, which isn't calculated. Correlations that make electrons heavier are left out.", "These are the figures of the magnetic order that is given, and can change much with that order.", "The remaining notes are on the crystal's structure and ground state.", "r²SCAN can give a metal moments that are too large, or that the real one lacks, and can choose the wrong order."], "caution": "The crystal's structure or ground state is in some doubt; see the notes after the results.", "structure": {"cell": {"a": 4.351, "c": 4.429}, "sites": [["Sc", "2e", 0, 0.5, 0.5], ["Zr", "1a", 0, 0, 0], ["Ga", "1c", 0.5, 0.5, 0]], "relaxed_in": "r²SCAN", "starting_structure": "a calculated one from the Alexandria database"}, "values": {"plasma_frequency_eV": 3.52, "rms_fermi_velocity_1e5_m_per_s": 3.57, "resistivity_times_mean_free_path_1e-16_ohm_m2": 14.9, "lowest_plasma_frequency_eV": 3.45, "highest_plasma_frequency_eV": 3.66, "resistivity_times_mean_free_path_along_best_axis_1e-16_ohm_m2": 14.0, "resistivity_times_mean_free_path_along_worst_axis_1e-16_ohm_m2": 15.4, "spin_polarisation_of_current_percent": 9}, "ground_state": {"method": "r²SCAN", "program": "dft", "energy_above_hull_meV_per_atom": 89, "magnetic_order": "ferromagnetic", "kind_of_order_is_decided_in_this_method": false}, "notes_on_the_results": {"notes": ["The plasma frequency is 3.45 eV in the ab plane and 3.66 along c, with a root mean square of 3.52.", "The resistivity times λ is 15.4 × 10⁻¹⁶ Ω m² in the ab plane and 14.0 along c, with a harmonic mean of 14.9.", "The mean plasma frequency is 2.60 eV for the majority spin and 2.37 eV for the minority spin, which add in squares. In these sums the two spins have 0.41 and 0.36 states per eV and atom, with root-mean-square velocities of 3.62 and 3.52 × 10⁵ m/s. With one relaxation time, the current's spin polarisation is 9%, in favour of the majority spin.", "The remaining notes are on the crystal's structure and ground state.", "The magnetic order is undecided, since the lowest states are too close to rank with confidence."]}, "run_times": {"this_property": ["r²SCAN single point with band energies, 3 runs (4 atoms, 3,200 k-points, spin-polarised): from 17 s (bands at 100 k-points) to 38 s (bands at 320 k-points) on 16 vCPUs (Intel Xeon), summing to 76 s.", "BoltzTraP2, band interpolation and Boltzmann transport, 2 runs (4 atoms, 9 bands): 4 s (100 irreducible k-points) and 5 s (231 irreducible k-points) on 4 vCPUs (Intel Xeon).", "Together these used 21 vCPU-minutes."]}}